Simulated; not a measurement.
{"formula": "Ba4As2Cl", "space_group": "R-3m", "property": "relaxed structure and formation energy", "method": {"name": "r²SCAN+rVV10", "program": "dft", "known_error": "On layered crystals in our tests, it missed measured formation enthalpies by 0.08 eV per atom and volumes by 1.9% on average. Its competing phases and elements may have used any of our builds. Put on one zero, their energies agreed within 0.13 meV per atom in nine of ten, but about one magnetic run in fifty ended in another state."}, "notes": ["A learned potential took the relaxation's first steps, and DFT finished it. No distortion of lower symmetry was looked for, except any that an order of spins or orbitals brings, so the crystal may be unstable against one.", "A label such as Ba1 counts that element's sites, in the structure's order.", "The formation energy is relative to bcc Ba, grey As and Cl₂ molecules.", "r²SCAN+rVV10 can give a metal moments that are too large, or that the real one lacks, and can choose the wrong order."], "caution": "Some of these results are doubtful; see the notes after them.", "structure": {"cell": {"a": 4.723, "c": 46.413}, "sites": [["Ba", "6c", 0, 0, 0.1173], ["Ba", "6c", 0, 0, 0.2906], ["As", "6c", 0, 0, 0.4133], ["Cl", "3a", 0, 0, 0]], "relaxed_in": "r²SCAN+rVV10", "before_relaxation": {"source": "a calculated one from the Alexandria database", "space_group": "R-3m", "cell": {"a": 4.767, "c": 47.736}, "sites": [["Ba", "6c", 0, 0, 0.1173], ["Ba", "6c", 0, 0, 0.2894], ["As", "6c", 0, 0, 0.414], ["Cl", "3a", 0, 0, 0]]}}, "values": {"formation_energy_eV_per_atom": -1.626, "cohesive_energy_eV_per_atom": 3.96, "band_gap_eV": 0.0, "states_at_fermi_level_per_eV_per_atom": 0.12, "unenhanced_sommerfeld_coefficient_mJ_per_K2_per_mol_of_atoms": 0.29, "density_g_per_cm3": 4.08, "volume_Å3_per_atom": 42.69, "magnetic_order": "antiferromagnetic", "kind_of_order_is_decided_in_this_method": true, "net_moment_μB_per_formula_unit": 0.0, "dimensions_of_bonding": 2, "is_polar": false, "nearest_neighbours_Å": {"Ba–As": 3.23, "Ba–Cl": 3.37}, "neighbours": {"Ba1": "3 As at 3.23 Å [BaAs₃, with angles of 94°]", "Ba2": "3 As at 3.23 Å and 3 Cl at 3.37 Å [BaAs₃Cl₃ octahedron]", "As": "6 Ba at 3.23 Å", "Cl": "6 Ba at 3.37 Å"}, "energy_above_hull_meV_per_atom": null}, "notes_on_the_results": {"notes": ["The energy above the hull has no value, since the competing phases weren't searched for spins that no one atom holds, which could lower them too. Nor were the elements, so the formation energy may be too low. The crystal's state without spin lies at least 43 meV per atom above the hull, by our list of measured and predicted phases in the same method, and perhaps much more.", "The states at the Fermi level are averaged over about 0.1 eV. Its bands overlap so little that this average may be what gives it most of them, so they and the Sommerfeld coefficient are only rough.", "Through its 3 As, Ba1 shares edges with 3 Ba, and corners with 9 Ba (Ba–As–Ba 94 to 180°). Through its 3 As and 3 Cl, Ba2 shares edges with 12 Ba, and corners with 6 Ba (Ba–As/Cl–Ba 180°).", "The strongest bonds, judged by their lengths, form layers, and the shortest contact between those is Ba–Ba at 5.33 Å.", "The spin density's absolute value adds up to 0.67 μB per formula unit, and the moments within atomic spheres, without their signs, to 0.03. Before it's relaxed, this state lies 5.2 meV per atom below the one without spin, and 5.2 on a finer k-mesh. Another pattern of the spins is too close in energy to rank, so the pattern is in doubt, and with it the bands near the Fermi level. DFT often gives a crystal a spread spin that the real one lacks, so that spin, and any gap that it opens, may not be real.", "In its magnetic order, a distortion strains the crystal by up to 1.1% and shifts atoms by up to 0.09 Å, which is averaged out in the structure that is given.", "Any gap is under 0.05 eV, as the valence and conduction bands touch or nearly do. They are at most 0.02 eV apart.", "Its bands, in r²SCAN+rVV10, touch or overlap only slightly, and that functional can close a real gap."]}, "run_times": {"relaxation_and_ground_state": ["The learned potential PET-MAD, first guess at the structure, which DFT may not use (7 atoms): 11 s on 4 vCPUs (AMD EPYC).", "r²SCAN+rVV10 single point, 3 runs (7 atoms): from 11 s (128 k-points, light settings) to 18 s (128 k-points, spin-polarised, light settings) on 4 vCPUs (Intel Xeon), summing to 46 s.", "r²SCAN+rVV10 relaxation, 2 runs (7 atoms): 16 s (392 k-points, 4 steps) and 27 s (128 k-points, spin-polarised, 6 steps) on 16 vCPUs (Intel Xeon).", "r²SCAN+rVV10 single point, 22 runs: from 19 s (7 atoms, 392 k-points) to 9.2 min (14 atoms, 196 k-points, spin-polarised) on 4 vCPUs (Intel Xeon), summing to 33 min.", "r²SCAN+rVV10 single point, 2 runs (14 atoms, 392 k-points, spin-polarised): 2.5 to 2.9 min each on 16 vCPUs (Intel Xeon).", "r²SCAN+rVV10 relaxation (14 atoms, 196 k-points, spin-polarised, 6 steps): 78 s on 16 vCPUs (Intel Xeon).", "r²SCAN+rVV10 single point with band energies, 2 runs (14 atoms, 196 k-points, spin-polarised): 63 s (bands at 23 k-points) and 79 s (bands at 134 k-points) on 16 vCPUs (Intel Xeon).", "Together these used 4.9 vCPU-hours."]}}